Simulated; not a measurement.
{"formula": "VMnRh4Ga2", "space_group": "P4/mmm", "property": "orbital make-up of the electronic states", "method": {"name": "r²SCAN, with Löwdin's projections of the states", "program": "our DFT code", "known_error": "In our tests on 61 crystals, our DFT code and VASP agreed within 0.05 eV on a centre and 1 point on a share nine times in ten, but another choice of orbitals often changes a share by 10 to 60% of itself, and typically moves a centre by 0.1 eV, or by 0.3 for an early metal's d and 0.7 for a metal's p."}, "notes": ["Our DFT code projects the states on free atoms' orbitals, made orthogonal by Löwdin's method, and our own script averages over energy, so counts and shares are approximate.", "A shell's centre is the mean energy of the middle 80% of its filled states, over all its element's atoms, and its marks are the means around their 10% and 90% points. Its count includes its share of the bonds, so a formally empty shell has one too.", "Energies are from the Fermi level, and states are counted down to −12 eV, or −17 for V 3d, Ga 4s and Ga 4p. A shell may have gaps between its marks, so its centre is a mean and needn't be a level. Weight in a distant band can pull a mark far out, and the centre too.", "Densities of states are of both spins, and are converged to about 5%, except beside narrow peaks and in dips. Those at the Fermi level are averaged over about 0.1 eV, so beside a steep edge they take in its tail.", "The rest of the states lies in shells that aren't named, such as most elements' outer s, or in no orbital, as between the atoms. Most metals' empty p shells aren't projected on, so their neighbours' counts and shares take in part of that weight.", "The remaining notes are on the crystal's structure and ground state.", "r²SCAN can give a metal moments that are too large, or that the real one lacks, and can choose the wrong order."], "structure": {"cell": {"a": 4.255, "c": 6.04}, "sites": [["V", "1a", 0, 0, 0], ["Mn", "1d", 0.5, 0.5, 0.5], ["Rh", "4i", 0, 0.5, 0.2452], ["Ga", "1b", 0, 0, 0.5], ["Ga", "1c", 0.5, 0.5, 0]], "relaxed_in": "r²SCAN", "starting_structure": "a calculated one from the Open Quantum Materials Database"}, "values": {"filled_shells": {"V 3d": {"electrons_per_atom": 3.7, "centre_eV": -2.39, "lower_mark_eV": -5.0, "upper_mark_eV": -0.2}, "Mn 3d": {"electrons_per_atom": 5.5, "centre_eV": -2.91, "lower_mark_eV": -4.9, "upper_mark_eV": -1.0}, "Rh 4d": {"electrons_per_atom": 8.4, "centre_eV": -3.13, "lower_mark_eV": -5.1, "upper_mark_eV": -1.4}, "Ga 4s": {"electrons_per_atom": 1.2, "centre_eV": -7.63, "lower_mark_eV": -9.1, "upper_mark_eV": -2.3}, "Ga 4p": {"electrons_per_atom": 2.3, "centre_eV": -4.12, "lower_mark_eV": -6.1, "upper_mark_eV": -1.3}}, "states_at_the_fermi_level_per_eV_per_atom": 0.36, "mean_states_per_eV_per_atom_in_ranges_from_the_fermi_level": {"−1.5 to 0 eV": 0.55, "−0.3 to 0 eV": 0.45, "0 to 0.3 eV": 0.3, "0 to 1.5 eV": 0.73}, "shares_at_the_fermi_level_percent": {"V 3d": 51, "Rh 4d": 36, "Ga 4p": 6, "Mn 3d": 3, "Ga 4s": 1, "the rest": 3}, "states_at_the_fermi_level_per_eV_per_atom_of_its_element": {"V 3d": 1.45, "Mn 3d": 0.093, "Rh 4d": 0.26, "Ga 4s": 0.013, "Ga 4p": 0.086}}, "ground_state": {"method": "r²SCAN", "program": "our DFT code", "energy_above_hull_meV_per_atom": 0, "magnetic_order": "ferromagnetic"}, "notes_on_the_results": {"notes": ["Within 1.5 eV of the Fermi level the density of states, per eV and atom and averaged over about 0.1 eV, is highest (1.01) at +1.10 eV. Within 1.5 eV of the Fermi level it is lowest (0.28) at +0.10 eV."]}, "run_times": {"this_property": ["Our DFT code, r²SCAN single point with density of states (8 atoms, 384 k-points, 2,816-point k-mesh for the density of states, spin-polarised): 28 s on 16 vCPUs (AMD EPYC)."]}}